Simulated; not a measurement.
{"formula": "Mg2Pt9Sb", "space_group": "P4/mmm", "property": "plasma frequency and Fermi velocity", "method": {"name": "r²SCAN", "program": "The DFT code and BoltzTraP2 26.3.1", "known_error": "In our tests on 28 metals, its plasma frequencies missed the measured ones by 13% in the median and were mostly too high, most of all in the magnets Fe and FeSn, at 1.7 and 2.6 times the measured."}, "notes": ["BoltzTraP2 interpolated the bands from 1791 irreducible k-points. The sums over the Fermi surface are at 300 K, without spin–orbit coupling. The plasma frequency is Drude's, unscreened. All electrons are taken to have one mean free path λ, which isn't calculated. Correlations that make electrons heavier are left out."], "structure": {"cell": {"a": 3.951, "c": 11.998}, "sites": [["Mg", "2g", 0, 0, 0.3396], ["Pt", "1c", 0.5, 0.5, 0], ["Pt", "2e", 0, 0.5, 0.5], ["Pt", "2h", 0.5, 0.5, 0.3373], ["Pt", "4i", 0, 0.5, 0.1749], ["Sb", "1a", 0, 0, 0]], "relaxed_in": "r²SCAN", "starting_structure": "a calculated one from the Alexandria database"}, "values": {"plasma_frequency_eV": 3.81, "rms_fermi_velocity_1e5_m_per_s": 3.71, "resistivity_times_mean_free_path_1e-16_ohm_m2": 13.8, "lowest_plasma_frequency_eV": 2.85, "highest_plasma_frequency_eV": 4.21, "resistivity_times_mean_free_path_along_best_axis_1e-16_ohm_m2": 11.4, "resistivity_times_mean_free_path_along_worst_axis_1e-16_ohm_m2": 24.2}, "ground_state": {"method": "r²SCAN", "program": "dft", "energy_above_hull_meV_per_atom": 24, "magnetic_order": "none"}, "notes_on_the_results": {"notes": ["The plasma frequency is 4.21 eV in the ab plane and 2.85 along c, with a root mean square of 3.81. On their own k-mesh, these sums have 0.63 states per eV and atom at the Fermi level.", "The resistivity times λ is 11.4 × 10⁻¹⁶ Ω m² in the ab plane and 24.2 along c, with a harmonic mean of 13.8."]}, "run_times": {"this_property": ["r²SCAN single point with band energies (12 atoms, 256 k-points, bands at 56 k-points): 25 s on 4 vCPUs (AMD EPYC).", "r²SCAN single point with band energies, 9 runs (12 atoms, 256 k-points): from 12 s (bands at 126 k-points) to 25 s (bands at 896 k-points) on 16 vCPUs (AMD EPYC), summing to 3.1 min.", "BoltzTraP2, band interpolation and Boltzmann transport, 5 runs (12 atoms, 9 bands): from 4 s (56 irreducible k-points) to 29 s (1,791 irreducible k-points) on 4 vCPUs (AMD EPYC), summing to 51 s.", "Together these used 54 vCPU-minutes."]}}